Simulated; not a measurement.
{"formula": "Mg2CdZn2Te5", "space_group": "I-4m2", "property": "point defect", "of": {"defect": "interstitial H"}, "method": {"name": "HSE06 supercell at one k-point, with the atoms held where r²SCAN+rVV10 left them after a search in PBEsol, and corrected for its size", "program": "VASP 6.6.1, with our DFT code for the band gap and the permittivities, and pydefect 0.10.1 for the correction", "known_error": "Hydrogen's levels were 0.09 eV from measured ones on average in eight semiconductors."}, "notes": ["Charges from +1 to −1 were calculated, in a supercell of 50 atoms whose images lie 9.9 Å apart. There, at one mean-value k-point, away from Γ, VASP relaxed eleven defect structures with PBEsol, and then, with r²SCAN+rVV10, the best at each charge that the defect held. A relaxation stops, often at its first step in the second functional, once it is predicted to gain under 4 meV more in the first or 8 meV in the second, and that gain is counted. One that runs out of steps may have up to 50 meV left. The size correction (after Kumagai and Oba) uses a static permittivity of 8.8 to 9.2 by axis.", "Only its likeliest places were calculated, so a lower one may have been missed. Only the nearest neighbours are listed, so longer bonds may be left out.", "The remaining notes are on the crystal's structure and ground state.", "The gap in r²SCAN+rVV10 is typically 20 to 30% too narrow, by our tests.", "With spin–orbit coupling a gap in r²SCAN+rVV10 is usually too narrow, so it needn't be nearer the real one than the gap without."], "structure": {"cell": {"a": 4.446, "c": 31.845}, "sites": [["Mg", "4e", 0, 0, 0.1979], ["Cd", "2a", 0, 0, 0], ["Zn", "4e", 0, 0, 0.4005], ["Te", "2c", 0, 0.5, 0.25], ["Te", "4f", 0, 0.5, 0.0538], ["Te", "4f", 0, 0.5, 0.6456]], "relaxed_in": "r²SCAN+rVV10", "starting_structure": "a calculated one, made by putting other elements into a structure from the Materials Project or the Crystallography Open Database and relaxing it with the learned potential PET-OMat"}, "values": {"host_band_gap_eV": 2.33, "stable_charges": [1, -1], "transition_levels": [{"charges": "+1/-1", "above_valence_band_eV": 1.14, "below_conduction_band_eV": 1.19}]}, "ground_state": {"method": "r²SCAN+rVV10", "program": "our DFT code", "energy_above_hull_meV_per_atom": 15, "magnetic_order": "none"}, "notes_on_the_results": {"notes": ["VASP then ran HSE06 on four of the defect's structures and on the perfect cell, with the atoms held. Those are the states that were stable in r²SCAN or might become so, and the hybrid hasn't tested any other charge. The valence-band top is the perfect cell's highest level, moved by r²SCAN's step from its k-point to the true top, and the gap of 2.3 eV is HSE06's by our DFT code. These values leave out spin–orbit coupling, which narrows the ground state's gap by 0.26 eV.", "As the Fermi level rises through the gap, the defect's charge goes from +1 to −1. (+1/−1) lies 1.14 eV above the valence-band top and 1.19 eV below the conduction-band bottom. It takes more than one electron at once (negative U), and there the charge 0 lies 0.66 eV higher.", "Counting from the valence-band top, the study from r²SCAN+rVV10's energies, in the same gap, has (+1/−1) at 1.04 eV.", "At a charge of +1, it has 1 Te at 1.70 Å. At a charge of −1, it has 3 Mg at 2.03 to 2.45 Å."]}, "run_times": {"this_property": ["Our DFT code, r²SCAN single point, 2 runs (10 atoms): 8 s (25 k-points) and 16 s (144 k-points) on 4 vCPUs (AMD EPYC).", "Our DFT code, r²SCAN single point with band energies, 5 runs (10 atoms): from 8 s (25 k-points, bands at 6 k-points) to 22 s (25 k-points, bands at 49 k-points) on 4 vCPUs (AMD EPYC), summing to 61 s.", "Our DFT code, HSE06 single point with band energies (10 atoms, 25 k-points, bands at 1 k-point): 42 s on 16 vCPUs (AMD EPYC).", "Our DFT code, r²SCAN DFPT Γ-point phonons, permittivity and Born charges with their ground state (10 atoms, 49 k-points, 200-point k-mesh for the density and further k-points of its own for the field's response): 72 s on 16 vCPUs (AMD EPYC).", "pydefect, finite-size charge corrections, 18 runs: 2 to 3 s each on 4 vCPUs (AMD EPYC), summing to 41 s.", "Its runs, timed or not, include those on the perfect crystal, and the semilocal search for the defect's structures."]}}